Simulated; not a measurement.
{"formula": "KC3O4N5", "space_group": "P2_1/c", "property": "elastic stiffness", "method": {"name": "r²SCAN, from the stresses under strains of about 1% with the atoms relaxed, at 0 K", "program": "dft", "known_error": "In our tests of r²SCAN on semiconductors and insulators without moments, the bulk modulus was typically 6% from the measured one (167 crystals), and the shear modulus 4%, mostly too high (57)."}, "notes": ["The constants are the independent ones, in Voigt's notation, with x along a and y in the plane of a and b.", "The first three moduli are a polycrystal's, as Hill's means of Reuss's and Voigt's bounds, and they give the sound speeds and the Debye temperature. The hydrostatic bulk modulus is a single crystal's, in the limit of zero pressure. The minimum conductivity is Cahill's estimate of what vibrations alone would carry in the same solid fully disordered, at high temperature, and isn't the crystal's.", "An elastically stable crystal can still have unstable vibrations.", "The remaining notes are on the crystal's structure and ground state.", "The gap in r²SCAN is typically 20 to 30% too narrow, by our tests."], "caution": "Some of these results are doubtful; see the notes after them.", "structure": {"cell": {"a": 8.904, "b": 4.856, "c": 15.8, "beta": 98.31}, "sites": [["K", "4e", 0.1992, 0.1915, 0.114], ["C", "4e", 0.1766, 0.5334, 0.8792], ["C", "4e", 0.3324, 0.584, 0.8817], ["C", "4e", 0.3615, 0.7063, 0.4434], ["O", "4e", 0.0484, 0.6967, 0.1453], ["O", "4e", 0.1363, 0.163, 0.79], ["O", "4e", 0.3992, 0.0735, 0.2562], ["O", "4e", 0.4299, 0.5618, 0.1314], ["N", "4e", 0.0825, 0.1785, 0.3383], ["N", "4e", 0.1194, 0.7012, 0.9342], ["N", "4e", 0.229, 0.6368, 0.4714], ["N", "4e", 0.4396, 0.0268, 0.3322], ["N", "4e", 0.5008, 0.081, 0.0318]], "relaxed_in": "r²SCAN", "starting_structure": "a measured one from the Crystallography Open Database"}, "values": {"bulk_modulus_GPa": 13.6, "shear_modulus_GPa": 6.1, "young_modulus_GPa": 15.9, "poisson_ratio": 0.31, "elastically_stable": true, "elastic_constants_GPa": {"C11": 42.3, "C12": 14.6, "C13": 13.7, "C22": 15.5, "C23": 7.7, "C33": 15.1, "C44": 9.0, "C55": 7.0, "C66": 5.9, "C15": 5.9, "C25": 0.1, "C35": -0.6, "C46": -0.2}, "density_g_per_cm3": 2.06, "hydrostatic_bulk_modulus_GPa": 11.1, "bulk_modulus_bounds_GPa": [11.1, 16.1], "shear_modulus_bounds_GPa": [5.3, 6.8], "universal_anisotropy_index": 1.9, "bulk_over_shear_modulus": 2.24, "young_moduli_along_x_y_z_GPa": [19.4, 9.4, 9.2], "linear_compressibilities_along_x_y_z_per_TPa": [-12.9, 50.3, 52.8], "longitudinal_sound_speed_km_per_s": 3.25, "transverse_sound_speed_km_per_s": 1.72, "mean_sound_speed_km_per_s": 1.92, "debye_temperature_K": 244, "minimum_lattice_thermal_conductivity_W_per_m_K": 0.67}, "ground_state": {"method": "r²SCAN", "program": "dft", "energy_above_hull_meV_per_atom": 751, "magnetic_order": "none"}, "notes_on_the_results": {"notes": ["The crystal is so anisotropic that its polycrystal's bulk modulus, and what follows from that, is only a rough guide."]}, "run_times": {"this_property": ["r²SCAN relaxation in a fixed cell for the elastic constants, 9 runs (52 atoms, 30 k-points): from 59 s (8 steps) to 2.3 min (9 steps) on 16 vCPUs, summing to 14 min."]}}